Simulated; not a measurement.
{"formula": "HfTaSe4", "space_group": "C2/m", "property": "electric field gradients and quadrupole couplings", "method": {"name": "r²SCAN+rVV10", "program": "dft", "known_error": "In our tests on 74 crystals, 83 quadrupole couplings of various elements lay typically 10% from the measured ones, and within 25% four times in five, though small ones can be far off."}, "notes": ["The gradients are for atoms at rest. Vzz is the tensor's principal value of largest size. A coupling is the size of eQVzz/h, for the isotope's tabulated quadrupole moment Q (Stone, IAEA, INDC(NDS)-0833, 2021). A site's number counts its element's sites in the structure's order.", "Spin–orbit coupling is left out, which can move the gradients at and beside Hf and Ta. In our tests it moved some heavy elements' by next to nothing, and Bi's in Bi₂Se₃ by over half."], "caution": "Some of these results are doubtful; see the notes after them.", "structure": {"cell": {"a": 13.938, "b": 3.602, "c": 6.27, "beta": 116.44}, "sites": [["Hf", "2a", 0, 0, 0], ["Ta", "2d", 0, 0.5, 0.5], ["Se", "4i", 0.1279, 0, 0.7879], ["Se", "4i", 0.3712, 0, 0.6982]], "relaxed_in": "r²SCAN+rVV10", "starting_structure": "a calculated one, made by putting other elements into a structure from the Materials Project or the Crystallography Open Database and relaxing it with the learned potential PET-OMat"}, "values": {"sites": {"Hf": {"Vzz_1e21_V_per_m2": -11.1, "asymmetry": 0.33, "Vzz_axis": "at 52° to its shortest bond (to Se)", "isotope": "177Hf", "quadrupole_coupling_size_MHz": 901, "highest_NQR_line_MHz": 191}, "Ta": {"Vzz_1e21_V_per_m2": -14.0, "asymmetry": 0.37, "isotope": "181Ta", "quadrupole_coupling_size_MHz": 1077, "highest_NQR_line_MHz": 227}, "Se1": {"Vzz_1e21_V_per_m2": -2.98, "asymmetry": 0.81}, "Se2": {"Vzz_1e21_V_per_m2": 2.81, "asymmetry": 0.2}}}, "ground_state": {"method": "r²SCAN+rVV10", "program": "dft", "energy_above_hull_meV_per_atom": 44, "magnetic_order": "none"}, "notes_on_the_results": {"notes": ["At Ta, Se1 and Se2, a coarser mesh of k-points may change the gradient by up to a quarter, or by 0.04 × 10²¹ V/m² where it is small.", "Where the asymmetry is near 1, Vzz's sign and axis say little."]}, "run_times": {"this_property": ["r²SCAN+rVV10 single point with electric field gradients, 2 runs (6 atoms): 21 s (1,296 k-points) and 33 s (3,000 k-points) on 16 vCPUs (AMD EPYC)."]}}